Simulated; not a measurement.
{"formula": "Sc5CoNi2In2", "space_group": "P4/mbm", "property": "plasma frequency and Fermi velocity", "method": {"name": "r²SCAN", "program": "The DFT code and BoltzTraP2 26.3.1", "known_error": "In our tests on 28 metals, its plasma frequencies missed the measured ones by 13% in the median and were mostly too high, most of all in the magnets Fe and FeSn, at 1.7 and 2.6 times the measured."}, "notes": ["BoltzTraP2 interpolated the bands from 1480 irreducible k-points. The sums over the Fermi surface are at 300 K, without spin–orbit coupling. The plasma frequency is Drude's, unscreened. All electrons are taken to have one mean free path λ, which isn't calculated. Correlations that make electrons heavier are left out.", "These are the figures of the magnetic order that is given, and can change much with that order.", "The remaining notes are on the crystal's structure and ground state.", "r²SCAN puts the magnetic metals Cr, Fe and Co too low in energy beside many of their compounds, so one that has been made can seem unstable, most of all where that element is among its competing phases.", "r²SCAN can give a metal moments that are too large, or that the real one lacks, and can choose the wrong order."], "structure": {"cell": {"a": 10.801, "c": 3.205}, "sites": [["Sc", "2c", 0, 0.5, 0.5], ["Sc", "8j", 0.0641, 0.1953, 0.5], ["Co", "2a", 0, 0, 0], ["Ni", "4g", 0.3681, 0.8681, 0], ["In", "4g", 0.1764, 0.6764, 0]], "relaxed_in": "r²SCAN", "starting_structure": "a calculated one from the Alexandria database"}, "values": {"plasma_frequency_eV": 2.36, "rms_fermi_velocity_1e5_m_per_s": 2.56, "resistivity_times_mean_free_path_1e-16_ohm_m2": 25.1, "lowest_plasma_frequency_eV": 2.2, "highest_plasma_frequency_eV": 2.64, "resistivity_times_mean_free_path_along_best_axis_1e-16_ohm_m2": 23.0, "resistivity_times_mean_free_path_along_worst_axis_1e-16_ohm_m2": 26.2}, "ground_state": {"method": "r²SCAN", "program": "dft", "energy_above_hull_meV_per_atom": 90, "magnetic_order": "antiferromagnetic"}, "notes_on_the_results": {"notes": ["The plasma frequency is 2.20 eV in the ab plane and 2.64 along c, with a root mean square of 2.36. On their own k-mesh, these sums have 0.60 states per eV and atom at the Fermi level.", "The resistivity times λ is 26.2 × 10⁻¹⁶ Ω m² in the ab plane and 23.0 along c, with a harmonic mean of 25.1."]}, "run_times": {"this_property": ["r²SCAN single point with band energies, 13 runs (20 atoms, 256 k-points, spin-polarised): from 59 s (bands at 33 k-points) to 15 min (bands at 320 k-points) on 16 vCPUs (Intel Xeon), summing to 46 min.", "BoltzTraP2, band interpolation and Boltzmann transport, 5 runs (20 atoms, 22 bands): from 4 s (33 irreducible k-points) to 14 s (1,480 irreducible k-points) on 4 vCPUs, summing to 32 s.", "Together these used 12 vCPU-hours."]}}